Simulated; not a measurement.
{"formula": "Nb2Cr4Ge3C3", "space_group": "C2/c", "property": "plasma frequency and Fermi velocity", "method": {"name": "r²SCAN", "program": "The DFT code and BoltzTraP2 26.3.1", "known_error": "In our tests on 28 metals, its plasma frequencies missed the measured ones by 13% in the median and were mostly too high, most of all in the magnets Fe and FeSn, at 1.7 and 2.6 times the measured."}, "notes": ["BoltzTraP2 interpolated the bands from 2926 irreducible k-points. The sums over the Fermi surface are at 300 K, without spin–orbit coupling. The plasma frequency is Drude's, unscreened. All electrons are taken to have one mean free path λ, which isn't calculated. Correlations that make electrons heavier are left out.", "These are the figures of the magnetic order that is given, and can change much with that order.", "The remaining notes are on the crystal's structure and ground state.", "r²SCAN puts the magnetic metals Cr, Fe and Co too low in energy beside many of their compounds, so one that has been made can seem unstable, most of all where that element is among its competing phases.", "r²SCAN can give a metal moments that are too large, or that the real one lacks, and can choose the wrong order."], "caution": "The crystal's structure or ground state is in some doubt; see the notes after the results.", "values": {"plasma_frequency_eV": 1.63, "rms_fermi_velocity_1e5_m_per_s": 1.54, "resistivity_times_mean_free_path_1e-16_ohm_m2": 31.5, "lowest_plasma_frequency_eV": 1.58, "highest_plasma_frequency_eV": 1.71, "resistivity_times_mean_free_path_along_best_axis_1e-16_ohm_m2": 29.8, "resistivity_times_mean_free_path_along_worst_axis_1e-16_ohm_m2": 33.4}, "structure": {"cell": {"a": 9.228, "b": 5.326, "c": 12.498, "beta": 104.25}, "sites": [["Nb", "8f", 0.0498, 0.0834, 0.8988], ["Cr", "8f", 0.1115, 0.416, 0.0852], ["Cr", "8f", 0.2219, 0.4167, 0.4149], ["Ge", "4e", 0, 0.5404, 0.25], ["Ge", "8f", 0.1882, 0.105, 0.25], ["C", "4c", 0.25, 0.25, 0], ["C", "8f", 0.0849, 0.2544, 0.5001]], "relaxed_in": "r²SCAN", "starting_structure": "a calculated one from the Open Quantum Materials Database"}, "ground_state": {"method": "r²SCAN", "program": "dft", "energy_above_hull_meV_per_atom": 26, "magnetic_order": "antiferromagnetic"}, "notes_on_the_results": {"notes": ["The plasma frequency is 1.71 eV at 11° from the normal to the ab plane, 1.60 at 11° from a and 1.58 along b, with a root mean square of 1.63. On their own k-mesh, these sums have 0.53 states per eV and atom at the Fermi level.", "The resistivity times λ is 29.8 × 10⁻¹⁶ Ω m² at 2° from the normal to the ab plane, 31.4 at 2° from a and 33.4 along b, with a harmonic mean of 31.5.", "The remaining notes are on the crystal's structure and ground state.", "In its magnetic order, a distortion shifts atoms by up to 0.02 Å, which is averaged out in the structure that is given."]}, "run_times": {"this_property": ["r²SCAN single point with band energies, 15 runs (24 atoms, 320 k-points, spin-polarised): from 2.9 min (bands at 341 k-points) to 9.4 min (bands at 418 k-points) on 16 vCPUs, summing to 71 min.", "BoltzTraP2, band interpolation and Boltzmann transport, 4 runs (24 atoms, 20 bands): from 5 s (136 irreducible k-points) to 47 s (2,926 irreducible k-points) on 4 vCPUs (AMD EPYC), summing to 64 s.", "Together these used 19 vCPU-hours."]}}